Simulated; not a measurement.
{"formula": "B", "space_group": "R-3m", "property": "phonon spectrum", "method": {"name": "harmonic phonons by finite displacements in r²SCAN", "program": "The DFT code for the forces and phonopy 4.13 for the interpolation, with our own scripts for the force constants and sums", "known_error": "In our tests of r²SCAN on insulators without moments, the highest optical frequency at Γ, without any longitudinal shift, was typically 1.3% from the measured one (91 crystals) and the entropy at 298 K 1.2% (62), with nine in ten within about 6 and 4%, but one soft polar mode was 30% too low."}, "notes": ["The force constants are from frozen waves at 8 distinct wavevectors, on a superlattice that is at least 14 Å across.", "The sums over the modes are given whether or not the crystal survives to each temperature, and leave out anharmonicity and thermal expansion.", "An element's Born charges are left out, though with three or more atoms in the cell they can raise longitudinal modes near Γ.", "An instability between the calculated wavevectors could be missed, as could a weak one to a uniform strain.", "The Debye temperature is that of a Debye spectrum with the same mean frequency, and can lie far from the usual one, which rests on the sound waves.", "The dispersion's lines are in the reciprocal axes of the conventional cell, and run from Γ up to the wave that doubles the primitive cell. A point with * is interpolated, which is least sure for the lowest branches, and can make a real mode imaginary.", "Wavevectors q are in the reciprocal axes of the conventional cell.", "The remaining notes are on the crystal's structure and ground state.", "The gap in r²SCAN is typically 20 to 30% too narrow, by our tests."], "structure": {"cell": {"a": 4.899, "c": 12.514}, "sites": [["B", "18h", 0.1185, 0.8815, 0.3914], ["B", "18h", 0.1371, 0.8629, 0.1424]], "relaxed_in": "r²SCAN", "starting_structure": "a measured one from the Crystallography Open Database"}, "values": {"has_imaginary_modes": false, "highest_frequency_cm-1": 1190, "optical_frequencies_at_gamma_cm-1": [487, 513, 536, 536, 562, 562, 592, 592, 609, 609, 709, 716, 716, 723, 723, 736, 792, 792, 804, 804, 808, 808, 810, 816, 816, 826, 890, 890, 936, 946, 1138, 1138, 1190], "frequencies_at_zone_boundary_cm-1": {"q = (0, 1/2, 1)": [255, 351, 359, 385, 416, 449, 544, 559, 561, 569, 572, 600, 615, 660, 660, 675, 678, 740, 757, 760, 778, 797, 800, 822, 823, 831, 854, 856, 872, 884, 889, 929, 934, 1150, 1158, 1173], "q = (1/2, 0, 1/2)": [260, 292, 318, 402, 406, 492, 544, 546, 550, 563, 573, 612, 615, 662, 667, 706, 722, 722, 724, 736, 786, 796, 798, 810, 827, 832, 838, 868, 870, 887, 897, 935, 942, 1140, 1165, 1168], "q = (0, 0, 3/2)": [312, 312, 324, 324, 400, 473, 568, 568, 612, 612, 614, 614, 627, 666, 672, 672, 674, 707, 743, 743, 810, 815, 820, 820, 833, 833, 847, 847, 849, 849, 882, 904, 958, 1156, 1156, 1178]}, "dispersion_cm-1": {"(ζ, 0, 0)": {"ζ = 0": [0, 0, 0, 487, 513, 536, 536, 562, 562, 592, 592, 609, 609, 709, 716, 716, 723, 723, 736, 792, 792, 804, 804, 808, 808, 810, 816, 816, 826, 890, 890, 936, 946, 1138, 1138, 1190], "ζ = 3/4": [260, 287, 363, 383, 404, 421, 567, 576, 588, 589, 596, 619, 622, 637, 655, 691, 708, 726, 758, 761, 764, 800, 802, 816, 823, 823, 849, 857, 865, 878, 889, 918, 949, 1149, 1160, 1175], "ζ = 3/2": [255, 351, 359, 385, 416, 449, 544, 559, 561, 569, 572, 600, 615, 660, 660, 675, 678, 740, 757, 760, 778, 797, 800, 822, 823, 831, 854, 856, 872, 884, 889, 929, 934, 1150, 1158, 1173]}, "(ζ, ζ, 0)": {"ζ = 0": [0, 0, 0, 487, 513, 536, 536, 562, 562, 592, 592, 609, 609, 709, 716, 716, 723, 723, 736, 792, 792, 804, 804, 808, 808, 810, 816, 816, 826, 890, 890, 936, 946, 1138, 1138, 1190], "ζ = 1/3*": [249, 334, 356, 364, 410, 424, 548, 559, 585, 590, 597, 600, 624, 643, 647, 670, 693, 711, 756, 759, 776, 800, 802, 809, 815, 829, 853, 868, 873, 883, 903, 930, 937, 1147, 1164, 1168], "ζ = 1/2": [255, 351, 359, 385, 416, 449, 544, 559, 561, 569, 572, 600, 615, 660, 660, 675, 678, 740, 757, 760, 778, 797, 800, 822, 823, 831, 854, 856, 872, 884, 889, 929, 934, 1150, 1158, 1173]}, "(0, 0, ζ)": {"ζ = 0": [0, 0, 0, 487, 513, 536, 536, 562, 562, 592, 592, 609, 609, 709, 716, 716, 723, 723, 736, 792, 792, 804, 804, 808, 808, 810, 816, 816, 826, 890, 890, 936, 946, 1138, 1138, 1190], "ζ = 3/4*": [182, 182, 301, 432, 440, 440, 575, 589, 589, 602, 602, 626, 626, 654, 654, 706, 714, 745, 760, 760, 791, 791, 808, 817, 817, 817, 837, 837, 857, 872, 872, 921, 953, 1148, 1148, 1184], "ζ = 3/2": [312, 312, 324, 324, 400, 473, 568, 568, 612, 612, 614, 614, 627, 666, 672, 672, 674, 707, 743, 743, 810, 815, 820, 820, 833, 833, 847, 847, 849, 849, 882, 904, 958, 1156, 1156, 1178]}}, "density_of_states": {"bin_width_cm-1": 100, "percent_of_modes": [0, 1, 4, 7, 5, 13, 15, 17, 24, 7, 0, 8]}, "mean_frequency_cm-1": 713, "debye_temperature_of_the_mean_frequency_K": 1368, "widest_gap_cm-1": 180, "branch_groups": [{"branches": 33, "range_cm-1": [0, 958]}, {"branches": 3, "range_cm-1": [1138, 1190]}], "zero_point_energy_meV_per_atom": 132.7, "vibrational_free_energy_meV_per_atom": {"50 K": 133, "100 K": 133, "200 K": 131, "298 K": 128, "600 K": 94, "1000 K": 3}, "vibrational_entropy_J_per_K_mol_atoms": {"50 K": 0.0, "100 K": 0.3, "200 K": 2.2, "298 K": 5.3, "600 K": 16.1, "1000 K": 27.0}, "isochoric_heat_capacity_J_per_K_mol_atoms": {"50 K": 0.1, "100 K": 0.9, "200 K": 5.4, "298 K": 10.7, "600 K": 19.4, "1000 K": 22.7}, "isochoric_specific_heat_at_298_K_J_per_g_K": 0.991, "mean_on_site_force_constant_N_per_m": {"B": 356}, "rms_displacement_along_one_axis_at_298_K_Å": {"B": 0.057}, "rms_displacement_along_one_axis_at_0_K_Å": {"B": 0.05}, "rms_displacement_by_axis_at_298_K_Å": {"B": {"c": 0.055, "perpendicular to c": 0.058}}}, "measured": ["The measured highest Raman-active phonon that isn't an LO mode is 1185 cm⁻¹, at room temperature, by Raman spectroscopy, on a single crystal (Parakhonskiy, thesis, 2012).", "A measured frequency includes anharmonicity, which a harmonic one leaves out, and a mode that the measurement doesn't see can lie higher.", "Measured on B (phase not stated): Debye temperature 1220 K.", "Measured on B (phase not stated): Debye temperature 1219 K (calorimetric, crystalline, Debye fit 60-150 K).", "Measured on B (phase not stated): Debye temperature 1219 K (calorimetric, crystalline).", "Measured on B (phase not stated): heat capacity 2.65 cal/(mol K) (298.16 K, crystalline, low-temperature calorimetry).", "Measured on B (rhombohedral, R-3m): heat capacity 11.09 J/(mol K) (293 K).", "Measured on B (phase not stated): standard entropy 1.403 cal/(mol K) (298 K, crystalline boron).", "Measured on B (phase not stated): standard entropy 5.87 J/(mol K) (298 K).", "Measured on B (phase not stated): standard entropy 6 J/(mol K) (298 K)."], "ground_state": {"method": "r²SCAN", "program": "dft", "energy_above_hull_meV_per_atom": 0, "magnetic_order": "none"}, "notes_on_the_results": {"notes": ["The zone's boundary is listed only where a wave doubles the cell. The softest mode there moves the atoms mostly perpendicular to c."]}, "run_times": {"this_property": ["r²SCAN single point (12 atoms, 8×8×8 k-mesh): 9 s on 4 vCPUs (AMD EPYC).", "r²SCAN single point, 70 runs: from 7 s (12 atoms, 8×8×8 k-mesh) to 35 s (48 atoms, 128 k-points) on 16 vCPUs (AMD EPYC), summing to 23 min.", "phonopy, phonon spectrum and thermal properties from given force constants (12 atoms): 2 s on 4 vCPUs (AMD EPYC).", "phonopy, phonon density of states from given force constants (12 atoms): 2 s on 4 vCPUs (AMD EPYC).", "phonopy, phonon dispersion from given force constants (12 atoms): 1 s on 4 vCPUs (AMD EPYC).", "Together these used 6.1 vCPU-hours."]}}